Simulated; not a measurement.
{"formula": "K3Pm2TbSe6", "space_group": "C2/m", "property": "refractive index and optical absorption", "method": {"name": "r²SCAN+rVV10 by independent particles, moved to HSE06's gap, without excitons, local fields, phonons or spin–orbit coupling", "program": "our DFT code", "known_error": "We have no test with 4f electrons held in the core, and in our tests on 54 other crystals with direct gaps over 1.2 eV, it missed the refractive index measured below the gap by 3% on average."}, "notes": ["The 4f electrons of Pm and Tb are held in the core, so every transition from or to them is missing, and the real crystal can absorb light below these onsets.", "The onsets share the error of HSE06's gap. In our tests on six semiconductors with 4f electrons in the core, HSE06's gap was narrower than the measured one, mostly an edge of absorption, by 0.35 eV on average and by up to 0.6.", "Coordinates of k are in the reciprocal axes of the conventional cell.", "The remaining notes are on the crystal's structure and ground state.", "Pm and Tb are calculated as trivalent, with their 4f electrons held in the core, so those moments and levels are left out. Their PAW files are pslibrary's, regenerated with an added f projector that was set by agreement with VASP.", "The gap in r²SCAN+rVV10 is usually too narrow, but the 4f levels that are left out, above all Pr's and Tb's, can really lie inside a wide gap, and make the real one narrower still."], "values": {"refractive_index_at_long_wavelengths": 2.29, "electronic_permittivity": 5.25, "refractive_index_at_589_nm": 2.45, "refractive_index_at_589_nm_by_polarisation": {"perpendicular to the ab plane": 2.32, "along b": 2.51, "along a": 2.51}, "birefringence_at_long_wavelengths": 0.135, "birefringence_at_589_nm": 0.189, "abbe_number": 10, "onset_of_direct_absorption_at_1_per_μm_eV": 3.32, "onset_above_band_gap_eV": 0.68, "onset_of_direct_absorption_at_10_per_μm_eV": 3.45, "direct_absorption_at_589_nm_per_μm": 0, "efficiency_of_an_ideal_solar_cell_0.5_μm_thick_by_direct_absorption_percent": 1.7}, "structure": {"cell": {"a": 7.361, "b": 12.75, "c": 7.951, "beta": 107.98}, "sites": [["K", "2a", 0, 0, 0], ["K", "4g", 0, 0.3322, 0], ["Pm", "4h", 0, 0.1665, 0.5], ["Tb", "2d", 0, 0.5, 0.5], ["Se", "4i", 0.2427, 0, 0.7117], ["Se", "8j", 0.2344, 0.336, 0.7114]], "relaxed_in": "r²SCAN+rVV10", "starting_structure": "a calculated one from the Alexandria database"}, "ground_state": {"method": "r²SCAN+rVV10", "program": "our DFT code", "energy_above_hull_meV_per_atom": 1, "magnetic_order_without_4f_moments": "none"}, "notes_on_the_results": {"notes": ["Every transition is moved up by 0.51 eV, which makes the least direct gap 3.12 eV, as in HSE06. The band gap in HSE06 is 2.65 eV, and without phonons nothing is absorbed between the two.", "The transition across r²SCAN+rVV10's least direct gap, at a point near k = (0, 0.85, 0), is forbidden or nearly so: its Kane energy 2|p|²/m is under 0.01 eV. The first transition at that point whose mean Kane energy is 1 eV or more lies 0.39 eV higher.", "Some polarisation reaches 1 per μm at 3.32 eV, and at 3.41 eV all of them do, a spread of 0.09 eV. The first polarisation lies along a and the last perpendicular to the ab plane, 88° apart.", "Up to 10 eV, the mean ε₂, smoothed by 0.1 eV, has peaks of 9.0 at 3.9 eV, 8.4 at 6.8 eV and 8.2 at 7.5 eV.", "Sunlight (AM1.5G) offers 4.5 mA/cm² above the band gap of 2.65 eV, of which a film 500 nm thick on a mirror, with no reflection at its front, absorbs 0.8 by direct transitions. With only the radiative loss of a perfect absorber with that gap, a film's efficiency would be 1.7%. With so indirect a gap a real film also absorbs with a phonon's help, as silicon does, and could be far more efficient."]}, "run_times": {"this_property": ["Our DFT code, HSE06 single point with band energies (12 atoms, 3×3×3 k-mesh, bands at 7 k-points): 3.6 min on 16 vCPUs (Intel Xeon).", "Our DFT code, r²SCAN+rVV10 single point with independent-particle optics (12 atoms, 48 k-points, 156 bands, k·p interpolation between the k-points): 3.1 min on 4 vCPUs (Intel Xeon).", "Our DFT code, r²SCAN+rVV10 single point with independent-particle optics (12 atoms, 48 k-points, 1 k-point for the optics, 42 empty bands): 61 s on 4 vCPUs (Intel Xeon).", "Together these used 74 vCPU-minutes."]}}